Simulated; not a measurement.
{"formula": "Ba8IrPt2In", "space_group": "P2/m", "property": "Bader charges", "method": {"name": "r²SCAN, with Bader's analysis of the density", "program": "our DFT code", "known_error": "In our tests on over 100 crystals, our DFT code's and VASP's mean charges of an element differed by 0.01 e in the median, and by about 0.3 e at most, in perchlorates, where our DFT code's match a calculation with all the electrons."}, "notes": ["Sites are numbered by element in the order of the structure's list, and are given only where an element's atoms differ by 0.05 e or more.", "A Bader charge is not an oxidation state: in a salt it's usually smaller, and in an alloy it also counts how the atoms share the space.", "Our own script averages the atoms' charges, and gives any maximum of the density on a bond between two like atoms of a non-metal or metalloid to those atoms.", "The values leave out spin–orbit coupling."], "caution": "Some of these results are doubtful; see the notes after them.", "values": {"mean_charges_e": null}, "structure": {"cell": {"a": 7.549, "b": 9.703, "c": 7.599, "beta": 91.22}, "sites": [["Ba", "2m", 0.2833, 0, 0.6968], ["Ba", "2n", 0.3066, 0.5, 0.6667], ["Ba", "4o", 0.2128, 0.2206, 0.1908], ["Ir", "1a", 0, 0, 0], ["Pt", "2l", 0.5, 0.244, 0.5], ["In", "1b", 0, 0.5, 0]], "relaxed_in": "r²SCAN", "starting_structure": "a calculated one from the Alexandria database"}, "ground_state": {"method": "r²SCAN", "program": "our DFT code", "energy_above_hull_meV_per_atom": 68, "magnetic_order": "ferromagnetic", "kind_of_order_is_decided_in_this_method": false}, "notes_on_the_results": {"notes": ["A run for this analysis departs from the ground state's: a moment differs by 0.36 μB. So one of the two isn't converged, or they are in different states. For that reason its figures, which follow, don't count as the crystal's values.", "Bader charges, in e, as each element's mean: Ba +0.96, Ir −2.09, Pt −1.84 and In −1.94.", "Where an element's atoms differ, their charges by site are: Ba1 +0.82, Ba2 +1.08 and Ba3 +0.97.", "The atoms' regions have mean volumes, in Å³, of: Ba 41.6, Ir 47.3, Pt 50.1 and In 76.2.", "The remaining notes are on the crystal's structure and ground state.", "The magnetic order is undecided, since no order with opposed spins was tried. DFT often gives a metal weak moments that the real one lacks, so this one's may not be real."]}, "run_times": {"this_property": ["Our DFT code, r²SCAN single point with Bader charges, 2 runs (12 atoms, 160 k-points, spin-polarised): 3.6 to 3.9 min each on 16 vCPUs (AMD EPYC)."]}}